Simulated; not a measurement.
{"formula": "Na3Co5O10", "space_group": "Cm", "property": "effective masses", "method": {"name": "r²SCAN+U without spin–orbit coupling or phonons, as the bare bands' conductivity masses, averaged over each edge's carriers at 300 K", "program": "The DFT code and BoltzTraP2 26.3.1"}, "notes": ["A carrier's mass is the harmonic mean over directions.", "The distance to the next band is the least at one k-point, among the states within 0.1 eV of the edge.", "The masses are averaged over magnetic domains.", "The moments are held in their order, which a real crystal may have lost at 300 K. Another order, even of nearly the same energy, can halve or double a heavy mass.", "Values are capped at 50 mₑ. A heavier mass is only rough, and the interpolation's noise can make it far too light.", "These masses can depend strongly on the U, and with the same U two codes differed by a quarter in one of our tests. Real carriers in such a crystal may hop as small polarons, which are left out.", "The remaining notes are on the crystal's structure and ground state.", "In our tests on oxides, the gap in r²SCAN with a U missed measured ones by 0.5 eV on average, and was about as often too wide as too narrow.", "r²SCAN+U can choose the wrong magnetic order, or give one to a crystal that really has none."], "caution": "Some of these results are doubtful; see the notes after them.", "values": {"electron_mass_mₑ": 25, "electron_masses_by_direction_mₑ": {"at 17° from [101]": 13, "at 8° from [10−1]": 40, "along b": "over 50"}, "electron_density_of_states_mass_mₑ": 16, "effective_density_of_conduction_states_at_300_K_per_cm3": 1.7e+21, "distance_to_the_next_conduction_band_of_its_spin_eV": 0.0, "hole_mass_mₑ": 9.4, "hole_masses_by_direction_mₑ": {"along a": 6.0, "along b": 12, "normal to the ab plane": 14}, "hole_density_of_states_mass_mₑ": 12, "effective_density_of_valence_states_at_300_K_per_cm3": 1e+21, "distance_to_the_next_valence_band_of_its_spin_eV": 0.01}, "structure": {"cell": {"a": 4.861, "b": 14.138, "c": 5.689, "beta": 106.82}, "sites": [["Na", "2a", 0, 0, 0], ["Na", "4b", 0.0148, 0.1997, 1.0006], ["Co", "2a", 0.8468, 0, 0.4894], ["Co", "4b", 0.3467, 0.3, 0.4918], ["Co", "4b", 0.3508, 0.1003, 0.5024], ["O", "2a", 0.2404, 0, 0.6729], ["O", "2a", 0.4477, 0, 0.323], ["O", "4b", 0.2426, 0.2007, 0.6765], ["O", "4b", 0.2442, 0.4001, 0.6744], ["O", "4b", 0.4487, 0.1985, 0.3138], ["O", "4b", 0.4629, 0.3994, 0.3143]], "relaxed_in": "r²SCAN+U (U = 2.3 eV on Co)", "starting_structure": "a calculated one from the Materials Project"}, "ground_state": {"method": "r²SCAN+U", "program": "dft", "energy_above_hull_meV_per_atom": 18, "magnetic_order": "antiferromagnetic"}, "notes_on_the_results": {"notes": ["Electrons: 12.8 mₑ at 17° from [101], 40.5 at 8° from [10−1] and 54 along b, with a harmonic mean of 24.7. Their density-of-states mass, with all bands and valleys, is 16.4 mₑ. At the edge's own wavevector, the next band of its spin lies 0.04 eV higher. Among the states within 0.1 eV of the edge, that vertical distance falls to zero.", "HSE06 puts a band edge in another valley, so the masses may differ from these.", "The magnetic cell is twice as large as the crystal's primitive cell. That folds the bands, so the next band can be the same one, brought from another wavevector.", "The remaining notes are on the crystal's structure and ground state.", "Another structure of this formula, one built by analogy with a form of Na₃Ni₅O₁₀, in space group P-1, lies 9 meV per atom below the crystal."], "on_the_method": {"known_error": "We have no test on magnets or on bands as narrow as its electrons' and holes', whose masses depend strongly on the functional and the U, and whose real carriers often hop as small polarons."}}, "run_times": {"this_property": ["r²SCAN+U single point with band energies, 9 runs (36 atoms, 120 k-points, spin-polarised): from 3.2 min (bands at 2 k-points) to 8.9 min (bands at 160 k-points) on 16 vCPUs, summing to 58 min.", "BoltzTraP2, band interpolation and Boltzmann transport (36 atoms, 32 bands, 383 irreducible k-points): 17 s on 4 vCPUs (AMD EPYC).", "Together these used 16 vCPU-hours."]}}